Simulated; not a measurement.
{"material": "amorphous Dy₀.₇Hf₀.₃O₁.₆₅ on GaN", "family": "amorphous insulators on GaN and silicon carbide", "design": {"channel": "GaN", "host": "Dy", "guest": "Hf", "share": 0.3, "nitrogen": 0}, "what": "one periodic stack of amorphous Dy₀.₇Hf₀.₃O₁.₆₅ and GaN(0001), with two interfaces", "formula": "Dy28Ga120Hf12H18N120O75", "method": "Quenched from the melt with the learned potential PET-MAD, and partly relaxed in r²SCAN (our DFT code) with the channel's inner planes held. The barriers use this stack's line-up, HSE06 edges for the channel, and dielectric-dependent PBE0 edges for the vibrating glass. The channel is two mirrored halves, whose backs are capped with hydrogen and face each other across a gap.", "check_against_measurements": {"summary": "Barriers for holes were compared with 18 photoemission values from three groups, mostly of simple oxides on GaN. A change of insulator within one group's values was 0.63 eV off, against 1.03 eV for predicting no change, but among the metal oxides alone it was hardly better than predicting no change. Barriers for electrons failed the same check (1.6 eV off, no better than no change), and oxynitrides, the interface's own dipole and the other properties are unchecked.", "properties": {"barrier for holes": {"bar": "missed, with an error in a change of 0.63 eV, where 0.5 was allowed and predicting no change gives 1.03", "least_change_taken_as_resolved": "0.65 eV"}}, "failed": {"barrier for electrons": "an error in a change of 1.63 eV, against a bar of 0.50 and 1.60 for predicting no change"}}, "known_limit": "Against 12 measured cases on GaN and SiC, ten of this method's conduction edges were within about 0.8 eV, as often high as low. MgO's was about 3 eV too low, and that of an oxide of Al and Ti 1.5 eV too high. So a change in the barrier for electrons between insulators was no better than predicting none. Where our DFT code holds a lanthanide's 4f shell in the core, it uses pslibrary's PAW files with an added f projector. That projector was set by agreement with VASP, so a repeat in VASP isn't wholly independent.", "caveats": ["The learned potential treated Dy as Y. DFT has Dy with its 4f shell in the core, so the edges leave out any 4f levels.", "By our own rule, a cell is partly crystallised if its cations' strongest Bragg peak is over half a perfect crystal's. Glassy ones have 0.15 to 0.4 of it, and some lie between.", "The hybrid's gaps of these glasses can miss those of real films by about 2 eV either way. Silica's is 9.9 eV against a measured 8.9 (Afanas'ev and Stesmans, 2000), and MgO's barriers on GaN are 2.3 eV for holes and 0.1 for electrons, against a measured 1.2 and 2.8 (Supardan and colleagues, 2019)."], "quench_ps": 13.8, "partly_crystallised": false, "strongest_bragg_peak_of_the_cations": 0.253, "barriers_ev": {"electrons": 1.487, "holes": 1.228}, "r2scan_gap_at_one_k_point_ev": 2.356, "largest_force_left_ev_angstrom": 0.111, "structure_from_learned_potential": {"lattice_angstrom": [[9.567, 5.524, 0.0], [-9.567, 5.524, 0.0], [0.0, 0.0, 45.234]], "sites_fractional": [["Ga", 0.0115, 0.5, 0.6206], ["Ga", 0.1509, 0.8202, 0.6195], ["Ga", 0.9995, 0.0025, 0.6207], ["Ga", 0.166, 0.3298, 0.6201], ["Ga", 0.3369, 0.6766, 0.6197], ["Ga", 0.3313, 0.166, 0.6198], ["Ga", 0.4939, 0.4996, 0.6184], ["Ga", 0.6645, 0.8371, 0.6193], ["Ga", 0.5092, 0.0096, 0.6216], ["Ga", 0.6723, 0.34, 0.6209], ["Ga", 0.8252, 0.6718, 0.621], ["Ga", 0.8345, 0.1698, 0.6206], ["N", 0.1676, 0.6664, 0.6044], ["N", 0.3297, 0.995, 0.6084], ["N", 0.1669, 0.1655, 0.6053], ["N", 0.329, 0.502, 0.6058], ["N", 0.5029, 0.8426, 0.6056], ["N", 0.5014, 0.3338, 0.6067], ["N", 0.6605, 0.6675, 0.6053], ["N", 0.8331, 0.0026, 0.6063], ["N", 0.6708, 0.1745, 0.6058], ["N", 0.8405, 0.5078, 0.6082], ["N", 0.9922, 0.8341, 0.6058], ["N", 0.0007, 0.3309, 0.6058], ["Ga", 0.1668, 0.6664, 0.5622], ["Ga", 0.3331, 0.9987, 0.5639], ["Ga", 0.1665, 0.1664, 0.5626], ["Ga", 0.3322, 0.5002, 0.5628], ["Ga", 0.5003, 0.8347, 0.5628], ["Ga", 0.5005, 0.3331, 0.563], ["Ga", 0.6663, 0.667, 0.5625], ["Ga", 0.8336, 0.0006, 0.5631], ["Ga", 0.6672, 0.1674, 0.5629], ["Ga", 0.835, 0.5015, 0.5638], ["Ga", 0.9988, 0.8336, 0.5628], ["Ga", 0.0, 0.3329, 0.5629], ["N", 0.0, 0.5, 0.5487], ["N", 0.1667, 0.8333, 0.5487], ["N", 0.0, 0.0, 0.5487], ["N", 0.1667, 0.3333, 0.5487], ["N", 0.3333, 0.6667, 0.5487], ["N", 0.3333, 0.1667, 0.5487], ["N", 0.5, 0.5, 0.5487], ["N", 0.6667, 0.8333, 0.5487], ["N", 0.5, 0.0, 0.5487], ["N", 0.6667, 0.3333, 0.5487], ["N", 0.8333, 0.6667, 0.5487], ["N", 0.8333, 0.1667, 0.5487], ["Ga", 0.0, 0.5, 0.5054], ["Ga", 0.1667, 0.8333, 0.5054], ["Ga", 0.0, 0.0, 0.5054], ["Ga", 0.1667, 0.3333, 0.5054], ["Ga", 0.3333, 0.6667, 0.5054], ["Ga", 0.3333, 0.1667, 0.5054], ["Ga", 0.5, 0.5, 0.5054], ["Ga", 0.6667, 0.8333, 0.5054], ["Ga", 0.5, 0.0, 0.5054], ["Ga", 0.6667, 0.3333, 0.5054], ["Ga", 0.8333, 0.6667, 0.5054], ["Ga", 0.8333, 0.1667, 0.5054], ["N", 0.1667, 0.6667, 0.4913], ["N", 0.3333, 1.0, 0.4913], ["N", 0.1667, 0.1667, 0.4913], ["N", 0.3333, 0.5, 0.4913], ["N", 0.5, 0.8333, 0.4913], ["N", 0.5, 0.3333, 0.4913], ["N", 0.6667, 0.6667, 0.4913], ["N", 0.8333, 1.0, 0.4913], ["N", 0.6667, 0.1667, 0.4913], ["N", 0.8333, 0.5, 0.4913], ["N", 0.0, 0.8333, 0.4913], ["N", 1.0, 0.3333, 0.4913], ["Ga", 0.1667, 0.6667, 0.448], ["Ga", 0.3333, 1.0, 0.448], ["Ga", 0.1667, 0.1667, 0.448], ["Ga", 0.3333, 0.5, 0.448], ["Ga", 0.5, 0.8333, 0.448], ["Ga", 0.5, 0.3333, 0.448], ["Ga", 0.6667, 0.6667, 0.448], ["Ga", 0.8333, 1.0, 0.448], ["Ga", 0.6667, 0.1667, 0.448], ["Ga", 0.8333, 0.5, 0.448], ["Ga", 0.0, 0.8333, 0.448], ["Ga", 1.0, 0.3333, 0.448], ["N", 0.0, 0.5, 0.4339], ["N", 0.1667, 0.8333, 0.4339], ["N", 0.0, 0.0, 0.4339], ["N", 0.1667, 0.3333, 0.4339], ["N", 0.3333, 0.6667, 0.4339], ["N", 0.3333, 0.1667, 0.4339], ["N", 0.5, 0.5, 0.4339], ["N", 0.6667, 0.8333, 0.4339], ["N", 0.5, 0.0, 0.4339], ["N", 0.6667, 0.3333, 0.4339], ["N", 0.8333, 0.6667, 0.4339], ["N", 0.8333, 0.1667, 0.4339], ["Ga", 0.0, 0.5, 0.3906], ["Ga", 0.1667, 0.8333, 0.3906], ["Ga", 0.0, 0.0, 0.3906], ["Ga", 0.1667, 0.3333, 0.3906], ["Ga", 0.3333, 0.6667, 0.3906], ["Ga", 0.3333, 0.1667, 0.3906], ["Ga", 0.5, 0.5, 0.3906], ["Ga", 0.6667, 0.8333, 0.3906], ["Ga", 0.5, 0.0, 0.3906], ["Ga", 0.6667, 0.3333, 0.3906], ["Ga", 0.8333, 0.6667, 0.3906], ["Ga", 0.8333, 0.1667, 0.3906], ["N", 0.1667, 0.6667, 0.3765], ["N", 0.3333, 1.0, 0.3765], ["N", 0.1667, 0.1667, 0.3765], ["N", 0.3333, 0.5, 0.3765], ["N", 0.5, 0.8333, 0.3765], ["N", 0.5, 0.3333, 0.3765], ["N", 0.6667, 0.6667, 0.3765], ["N", 0.8333, 1.0, 0.3765], ["N", 0.6667, 0.1667, 0.3765], ["N", 0.8333, 0.5, 0.3765], ["N", 0.0, 0.8333, 0.3765], ["N", 1.0, 0.3333, 0.3765], ["H", 0.3333, 1.0, 0.3539], ["H", 0.1667, 0.1667, 0.3539], ["H", 0.3333, 0.5, 0.3539], ["H", 0.5, 0.8333, 0.3539], ["H", 0.6667, 0.6667, 0.3539], ["H", 0.6667, 0.1667, 0.3539], ["H", 0.8333, 0.5, 0.3539], ["H", 0.0, 0.8333, 0.3539], ["H", 1.0, 0.3333, 0.3539], ["Ga", 0.0053, 0.4944, 0.9978], ["Ga", 0.1617, 0.8289, 0.9985], ["Ga", 0.9998, 0.9975, 0.9986], ["Ga", 0.1627, 0.3253, 0.0018], ["Ga", 0.3338, 0.6648, 0.0083], ["Ga", 0.3338, 0.1677, 0.999], ["Ga", 0.5, 0.5028, 0.0026], ["Ga", 0.6735, 0.8325, 0.9999], ["Ga", 0.4909, 0.9947, 0.9993], ["Ga", 0.6629, 0.331, 0.9998], ["Ga", 0.8331, 0.6631, 0.9991], ["Ga", 0.8245, 0.1641, 0.9983], ["N", 0.1652, 0.6633, 0.014], ["N", 0.3262, 0.9967, 0.0137], ["N", 0.1657, 0.1607, 0.0144], ["N", 0.3291, 0.496, 0.0158], ["N", 0.5027, 0.8326, 0.0137], ["N", 0.4995, 0.3339, 0.0146], ["N", 0.6701, 0.6656, 0.0153], ["N", 0.8361, 0.0035, 0.0136], ["N", 0.6577, 0.1621, 0.0138], ["N", 0.8365, 0.4953, 0.0124], ["N", 0.9975, 0.8308, 0.0138], ["N", 0.9951, 0.3275, 0.0139], ["Ga", 0.1641, 0.6663, 0.058], ["Ga", 0.3321, 0.9999, 0.0569], ["Ga", 0.1665, 0.1647, 0.0573], ["Ga", 0.3328, 0.4979, 0.0591], ["Ga", 0.5029, 0.8357, 0.058], ["Ga", 0.5, 0.3325, 0.0576], ["Ga", 0.6682, 0.6671, 0.0578], ["Ga", 0.835, 0.0015, 0.0568], ["Ga", 0.666, 0.1665, 0.057], ["Ga", 0.8338, 0.4994, 0.0565], ["Ga", 0.9995, 0.8334, 0.0569], ["Ga", 0.9985, 0.3324, 0.057], ["N", 0.0, 0.5, 0.0716], ["N", 0.1667, 0.8333, 0.0716], ["N", 0.0, 0.0, 0.0716], ["N", 0.1667, 0.3333, 0.0716], ["N", 0.3333, 0.6667, 0.0716], ["N", 0.3333, 0.1667, 0.0716], ["N", 0.5, 0.5, 0.0716], ["N", 0.6667, 0.8333, 0.0716], ["N", 0.5, 0.0, 0.0716], ["N", 0.6667, 0.3333, 0.0716], ["N", 0.8333, 0.6667, 0.0716], ["N", 0.8333, 0.1667, 0.0716], ["Ga", 0.0, 0.5, 0.1148], ["Ga", 0.1667, 0.8333, 0.1148], ["Ga", 0.0, 0.0, 0.1148], ["Ga", 0.1667, 0.3333, 0.1148], ["Ga", 0.3333, 0.6667, 0.1148], ["Ga", 0.3333, 0.1667, 0.1148], ["Ga", 0.5, 0.5, 0.1148], ["Ga", 0.6667, 0.8333, 0.1148], ["Ga", 0.5, 0.0, 0.1148], ["Ga", 0.6667, 0.3333, 0.1148], ["Ga", 0.8333, 0.6667, 0.1148], ["Ga", 0.8333, 0.1667, 0.1148], ["N", 0.1667, 0.6667, 0.129], ["N", 0.3333, 1.0, 0.129], ["N", 0.1667, 0.1667, 0.129], ["N", 0.3333, 0.5, 0.129], ["N", 0.5, 0.8333, 0.129], ["N", 0.5, 0.3333, 0.129], ["N", 0.6667, 0.6667, 0.129], ["N", 0.8333, 1.0, 0.129], ["N", 0.6667, 0.1667, 0.129], ["N", 0.8333, 0.5, 0.129], ["N", 0.0, 0.8333, 0.129], ["N", 1.0, 0.3333, 0.129], ["Ga", 0.1667, 0.6667, 0.1723], ["Ga", 0.3333, 1.0, 0.1723], ["Ga", 0.1667, 0.1667, 0.1723], ["Ga", 0.3333, 0.5, 0.1723], ["Ga", 0.5, 0.8333, 0.1723], ["Ga", 0.5, 0.3333, 0.1723], ["Ga", 0.6667, 0.6667, 0.1723], ["Ga", 0.8333, 1.0, 0.1723], ["Ga", 0.6667, 0.1667, 0.1723], ["Ga", 0.8333, 0.5, 0.1723], ["Ga", 0.0, 0.8333, 0.1723], ["Ga", 1.0, 0.3333, 0.1723], ["N", 0.0, 0.5, 0.1864], ["N", 0.1667, 0.8333, 0.1864], ["N", 0.0, 0.0, 0.1864], ["N", 0.1667, 0.3333, 0.1864], ["N", 0.3333, 0.6667, 0.1864], ["N", 0.3333, 0.1667, 0.1864], ["N", 0.5, 0.5, 0.1864], ["N", 0.6667, 0.8333, 0.1864], ["N", 0.5, 0.0, 0.1864], ["N", 0.6667, 0.3333, 0.1864], ["N", 0.8333, 0.6667, 0.1864], ["N", 0.8333, 0.1667, 0.1864], ["Ga", 0.0, 0.5, 0.2297], ["Ga", 0.1667, 0.8333, 0.2297], ["Ga", 0.0, 0.0, 0.2297], ["Ga", 0.1667, 0.3333, 0.2297], ["Ga", 0.3333, 0.6667, 0.2297], ["Ga", 0.3333, 0.1667, 0.2297], ["Ga", 0.5, 0.5, 0.2297], ["Ga", 0.6667, 0.8333, 0.2297], ["Ga", 0.5, 0.0, 0.2297], ["Ga", 0.6667, 0.3333, 0.2297], ["Ga", 0.8333, 0.6667, 0.2297], ["Ga", 0.8333, 0.1667, 0.2297], ["N", 0.1667, 0.6667, 0.2438], ["N", 0.3333, 1.0, 0.2438], ["N", 0.1667, 0.1667, 0.2438], ["N", 0.3333, 0.5, 0.2438], ["N", 0.5, 0.8333, 0.2438], ["N", 0.5, 0.3333, 0.2438], ["N", 0.6667, 0.6667, 0.2438], ["N", 0.8333, 1.0, 0.2438], ["N", 0.6667, 0.1667, 0.2438], ["N", 0.8333, 0.5, 0.2438], ["N", 0.0, 0.8333, 0.2438], ["N", 1.0, 0.3333, 0.2438], ["H", 0.3333, 1.0, 0.2664], ["H", 0.1667, 0.1667, 0.2664], ["H", 0.3333, 0.5, 0.2664], ["H", 0.5, 0.8333, 0.2664], ["H", 0.6667, 0.6667, 0.2664], ["H", 0.6667, 0.1667, 0.2664], ["H", 0.8333, 0.5, 0.2664], ["H", 0.0, 0.8333, 0.2664], ["H", 1.0, 0.3333, 0.2664], ["O", 0.8216, 0.168, 0.6618], ["O", 0.1811, 0.9443, 0.9136], ["O", 0.0018, 0.2459, 0.8348], ["O", 0.0413, 0.4956, 0.6609], ["O", 0.3555, 0.2029, 0.9587], ["O", 0.3321, 0.3894, 0.9131], ["Hf", 0.7038, 0.2104, 0.6896], ["Dy", 0.1861, 0.1538, 0.9269], ["O", 0.3295, 0.5635, 0.7799], ["Dy", 0.8286, 0.005, 0.689], ["O", 0.7311, 0.3113, 0.784], ["O", 0.3256, 0.6387, 0.928], ["Dy", 0.9846, 0.0342, 0.8556], ["O", 0.8423, 0.6118, 0.8323], ["O", 0.7851, 0.157, 0.9585], ["O", 0.4914, 0.3317, 0.781], ["O", 0.1921, 0.1395, 0.8768], ["Dy", 0.9768, 0.8122, 0.8097], ["O", 0.0091, 0.1317, 0.7183], ["Dy", 0.8533, 0.4787, 0.9329], ["Hf", 0.1612, 0.1575, 0.6896], ["O", 0.4847, 0.0319, 0.8846], ["O", 0.5427, 0.2008, 0.7155], ["Dy", 0.2514, 0.9658, 0.8649], ["Hf", 0.8303, 0.2279, 0.8098], ["Dy", 0.8309, 0.0196, 0.931], ["O", 0.0951, 0.4777, 0.8888], ["Hf", 0.3078, 0.1611, 0.7978], ["O", 0.6638, 0.8359, 0.6604], ["O", 0.4644, 0.7858, 0.8299], ["Dy", 0.0053, 0.1028, 0.766], ["O", 0.6516, 0.3384, 0.9574], ["O", 0.1874, 0.0067, 0.7081], ["O", 0.4335, 0.6169, 0.7127], ["O", 0.1011, 0.0536, 0.8105], ["O", 0.8097, 0.0563, 0.7871], ["O", 0.6566, 0.0989, 0.8322], ["O", 0.3302, 0.0277, 0.7723], ["O", 0.9743, 0.8877, 0.7624], ["Hf", 0.9861, 0.8125, 0.9308], ["Hf", 0.1819, 0.4161, 0.8058], ["Dy", 0.5552, 0.1224, 0.758], ["O", 0.3266, 0.8562, 0.717], ["O", 0.8274, 0.0739, 0.8789], ["O", 0.5294, 0.0514, 0.6621], ["Hf", 0.1649, 0.4362, 0.9307], ["O", 0.9363, 0.6468, 0.9009], ["Dy", 0.2996, 0.7515, 0.7958], ["O", 0.6815, 0.0583, 0.7178], ["O", 0.853, 0.6537, 0.9587], ["O", 0.0094, 0.9909, 0.9564], ["O", 0.3246, 0.1615, 0.6612], ["O", 0.6425, 0.549, 0.9115], ["Dy", 0.9154, 0.5751, 0.68], ["Dy", 0.2376, 0.513, 0.6829], ["O", 0.0306, 0.4797, 0.9561], ["O", 0.1708, 0.818, 0.8197], ["Dy", 0.5062, 0.8366, 0.723], ["Dy", 0.6151, 0.2425, 0.8611], ["O", 0.8639, 0.8614, 0.9052], ["Dy", 0.2988, 0.8281, 0.9268], ["O", 0.4813, 0.4969, 0.6595], ["O", 0.8533, 0.5823, 0.7761], ["O", 0.1115, 0.7841, 0.6591], ["O", 0.8566, 0.3841, 0.7156], ["O", 0.6385, 0.6282, 0.7827], ["O", 0.7045, 0.8354, 0.9609], ["Dy", 0.0317, 0.6251, 0.8566], ["O", 0.7143, 0.8139, 0.7175], ["Hf", 0.6777, 0.4764, 0.8026], ["O", 0.5082, 0.8916, 0.769], ["Hf", 0.6153, 0.6611, 0.6838], ["O", 0.1353, 0.7888, 0.959], ["O", 0.998, 0.3558, 0.7788], ["O", 0.959, 0.667, 0.7229], ["Hf", 0.9339, 0.2871, 0.8772], ["O", 0.3496, 0.6969, 0.6595], ["O", 0.4488, 0.9727, 0.9597], ["Dy", 0.3265, 0.62, 0.8649], ["O", 0.6253, 0.528, 0.7157], ["O", 0.6916, 0.3598, 0.6628], ["O", 0.391, 0.1604, 0.8365], ["O", 0.1662, 0.569, 0.8271], ["O", 0.7779, 0.2937, 0.9008], ["Dy", 0.5551, 0.6954, 0.9283], ["O", 0.017, 0.8511, 0.8582], ["Dy", 0.598, 0.1265, 0.9299], ["Hf", 0.5077, 0.3851, 0.9362], ["O", 0.3036, 0.4315, 0.84], ["O", 0.787, 0.8516, 0.8344], ["O", 0.6079, 0.925, 0.917], ["O", 0.7856, 0.6622, 0.662], ["O", 0.2241, 0.2801, 0.7784], ["Dy", 0.419, 0.4632, 0.7521], ["O", 0.5945, 0.4271, 0.8438], ["O", 0.0319, 0.2363, 0.9122], ["O", 0.1752, 0.3182, 0.6608], ["O", 0.4959, 0.5257, 0.9629], ["O", 0.4961, 0.2621, 0.9014], ["Dy", 0.794, 0.6973, 0.7433], ["O", 0.5488, 0.6991, 0.8787], ["O", 0.1303, 0.6498, 0.7612], ["O", 0.1682, 0.3148, 0.9621], ["O", 0.0018, 0.0228, 0.6613], ["Dy", 0.6052, 0.9295, 0.8683], ["Dy", 0.6386, 0.833, 0.8002], ["Dy", 0.3861, 0.3353, 0.8684], ["O", 0.3162, 0.3217, 0.7134], ["Dy", 0.3068, 0.9493, 0.6772], ["O", 0.2447, 0.7635, 0.8782], ["Hf", 0.9414, 0.4866, 0.7548], ["Dy", 0.4958, 0.3348, 0.6883], ["O", 0.8543, 0.3679, 0.8452], ["Dy", 0.153, 0.8538, 0.7413], ["Dy", 0.7587, 0.6837, 0.8714]]}, "structure_after_r2scan": {"lattice_angstrom": [[9.567, 5.524, 0.0], [-9.567, 5.524, 0.0], [0.0, 0.0, 45.234]], "sites_fractional": [["Ga", 0.0132, 0.5002, 0.6209], ["Ga", 0.1511, 0.8204, 0.6196], ["Ga", 0.0001, 0.0032, 0.6209], ["Ga", 0.166, 0.3298, 0.6199], ["Ga", 0.3374, 0.6775, 0.62], ["Ga", 0.3319, 0.1665, 0.62], ["Ga", 0.4939, 0.5007, 0.6189], ["Ga", 0.665, 0.8374, 0.6195], ["Ga", 0.5098, 0.0107, 0.6218], ["Ga", 0.6733, 0.3407, 0.6212], ["Ga", 0.8254, 0.6717, 0.6211], ["Ga", 0.8346, 0.1701, 0.6208], ["N", 0.1684, 0.6672, 0.6046], ["N", 0.3299, 0.9953, 0.6085], ["N", 0.1676, 0.1657, 0.6054], ["N", 0.3294, 0.5027, 0.6059], ["N", 0.5037, 0.8434, 0.6057], ["N", 0.502, 0.3349, 0.6071], ["N", 0.6608, 0.6677, 0.6055], ["N", 0.8337, 0.0033, 0.6064], ["N", 0.6714, 0.1753, 0.6059], ["N", 0.8417, 0.5084, 0.6083], ["N", 0.9925, 0.8345, 0.606], ["N", 0.0008, 0.331, 0.6058], ["Ga", 0.1669, 0.6664, 0.5624], ["Ga", 0.333, 0.9987, 0.564], ["Ga", 0.1665, 0.1664, 0.5627], ["Ga", 0.3323, 0.5005, 0.563], ["Ga", 0.5004, 0.8349, 0.5629], ["Ga", 0.5006, 0.3334, 0.5632], ["Ga", 0.6663, 0.6671, 0.5626], ["Ga", 0.8337, 0.0007, 0.5632], ["Ga", 0.6674, 0.1677, 0.5631], ["Ga", 0.8353, 0.5017, 0.564], ["Ga", 0.9987, 0.8337, 0.563], ["Ga", 1.0, 0.3329, 0.5629], ["N", 0.0, 0.5, 0.5487], ["N", 0.1667, 0.8333, 0.5487], ["N", 0.0, 0.0, 0.5487], ["N", 0.1667, 0.3333, 0.5487], ["N", 0.3333, 0.6667, 0.5487], ["N", 0.3333, 0.1667, 0.5487], ["N", 0.5, 0.5, 0.5487], ["N", 0.6667, 0.8333, 0.5487], ["N", 0.5, 0.0, 0.5487], ["N", 0.6667, 0.3333, 0.5487], ["N", 0.8333, 0.6667, 0.5487], ["N", 0.8333, 0.1667, 0.5487], ["Ga", 0.0, 0.5, 0.5054], ["Ga", 0.1667, 0.8333, 0.5054], ["Ga", 0.0, 0.0, 0.5054], ["Ga", 0.1667, 0.3333, 0.5054], ["Ga", 0.3333, 0.6667, 0.5054], ["Ga", 0.3333, 0.1667, 0.5054], ["Ga", 0.5, 0.5, 0.5054], ["Ga", 0.6667, 0.8333, 0.5054], ["Ga", 0.5, 0.0, 0.5054], ["Ga", 0.6667, 0.3333, 0.5054], ["Ga", 0.8333, 0.6667, 0.5054], ["Ga", 0.8333, 0.1667, 0.5054], ["N", 0.1667, 0.6667, 0.4913], ["N", 0.3333, 1.0, 0.4913], ["N", 0.1667, 0.1667, 0.4913], ["N", 0.3333, 0.5, 0.4913], ["N", 0.5, 0.8333, 0.4913], ["N", 0.5, 0.3333, 0.4913], ["N", 0.6667, 0.6667, 0.4913], ["N", 0.8333, 1.0, 0.4913], ["N", 0.6667, 0.1667, 0.4913], ["N", 0.8333, 0.5, 0.4913], ["N", 0.0, 0.8333, 0.4913], ["N", 1.0, 0.3333, 0.4913], ["Ga", 0.1667, 0.6667, 0.448], ["Ga", 0.3333, 1.0, 0.448], ["Ga", 0.1667, 0.1667, 0.448], ["Ga", 0.3333, 0.5, 0.448], ["Ga", 0.5, 0.8333, 0.448], ["Ga", 0.5, 0.3333, 0.448], ["Ga", 0.6667, 0.6667, 0.448], ["Ga", 0.8333, 1.0, 0.448], ["Ga", 0.6667, 0.1667, 0.448], ["Ga", 0.8333, 0.5, 0.448], ["Ga", 0.0, 0.8333, 0.448], ["Ga", 1.0, 0.3333, 0.448], ["N", 0.0, 0.5, 0.4339], ["N", 0.1667, 0.8333, 0.4339], ["N", 0.0, 0.0, 0.4339], ["N", 0.1667, 0.3333, 0.4339], ["N", 0.3333, 0.6667, 0.4339], ["N", 0.3333, 0.1667, 0.4339], ["N", 0.5, 0.5, 0.4339], ["N", 0.6667, 0.8333, 0.4339], ["N", 0.5, 0.0, 0.4339], ["N", 0.6667, 0.3333, 0.4339], ["N", 0.8333, 0.6667, 0.4339], ["N", 0.8333, 0.1667, 0.4339], ["Ga", 0.0, 0.5, 0.3906], ["Ga", 0.1667, 0.8333, 0.3906], ["Ga", 0.0, 0.0, 0.3906], ["Ga", 0.1667, 0.3333, 0.3906], ["Ga", 0.3333, 0.6667, 0.3906], ["Ga", 0.3333, 0.1667, 0.3906], ["Ga", 0.5, 0.5, 0.3906], ["Ga", 0.6667, 0.8333, 0.3906], ["Ga", 0.5, 0.0, 0.3906], ["Ga", 0.6667, 0.3333, 0.3906], ["Ga", 0.8333, 0.6667, 0.3906], ["Ga", 0.8333, 0.1667, 0.3906], ["N", 0.1667, 0.6667, 0.3765], ["N", 0.3333, 1.0, 0.3765], ["N", 0.1667, 0.1667, 0.3765], ["N", 0.3333, 0.5, 0.3765], ["N", 0.5, 0.8333, 0.3765], ["N", 0.5, 0.3333, 0.3765], ["N", 0.6667, 0.6667, 0.3765], ["N", 0.8333, 1.0, 0.3765], ["N", 0.6667, 0.1667, 0.3765], ["N", 0.8333, 0.5, 0.3765], ["N", 0.0, 0.8333, 0.3765], ["N", 1.0, 0.3333, 0.3765], ["H", 0.3333, 1.0, 0.3539], ["H", 0.1667, 0.1667, 0.3539], ["H", 0.3333, 0.5, 0.3539], ["H", 0.5, 0.8333, 0.3539], ["H", 0.6667, 0.6667, 0.3539], ["H", 0.6667, 0.1667, 0.3539], ["H", 0.8333, 0.5, 0.3539], ["H", 0.0, 0.8333, 0.3539], ["H", 1.0, 0.3333, 0.3539], ["Ga", 0.007, 0.4949, 0.9978], ["Ga", 0.1629, 0.8292, 0.9984], ["Ga", 0.0008, 0.9976, 0.9984], ["Ga", 0.1633, 0.3252, 0.0016], ["Ga", 0.335, 0.665, 0.0075], ["Ga", 0.3349, 0.1683, 0.9988], ["Ga", 0.5012, 0.5033, 0.0022], ["Ga", 0.6751, 0.8329, 0.9998], ["Ga", 0.4917, 0.9949, 0.9992], ["Ga", 0.664, 0.3313, 0.9995], ["Ga", 0.8345, 0.6631, 0.9988], ["Ga", 0.8254, 0.1646, 0.998], ["N", 0.1666, 0.6639, 0.014], ["N", 0.3272, 0.9972, 0.0137], ["N", 0.1667, 0.1609, 0.0144], ["N", 0.3301, 0.4962, 0.0156], ["N", 0.5038, 0.8327, 0.0137], ["N", 0.5009, 0.3346, 0.0145], ["N", 0.6715, 0.6659, 0.0151], ["N", 0.8377, 0.0043, 0.0136], ["N", 0.6586, 0.1626, 0.0137], ["N", 0.8378, 0.4954, 0.0125], ["N", 0.9985, 0.831, 0.0136], ["N", 0.9963, 0.3278, 0.0139], ["Ga", 0.1644, 0.6664, 0.0578], ["Ga", 0.3321, 1.0, 0.0567], ["Ga", 0.1665, 0.1647, 0.0571], ["Ga", 0.3328, 0.498, 0.0587], ["Ga", 0.5028, 0.8356, 0.0578], ["Ga", 0.5002, 0.3327, 0.0573], ["Ga", 0.6684, 0.6671, 0.0575], ["Ga", 0.8353, 0.0018, 0.0566], ["Ga", 0.6659, 0.1665, 0.0568], ["Ga", 0.8339, 0.4994, 0.0563], ["Ga", 0.9995, 0.8335, 0.0566], ["Ga", 0.9986, 0.3323, 0.0569], ["N", 0.0, 0.5, 0.0716], ["N", 0.1667, 0.8333, 0.0716], ["N", 0.0, 0.0, 0.0716], ["N", 0.1667, 0.3333, 0.0716], ["N", 0.3333, 0.6667, 0.0716], ["N", 0.3333, 0.1667, 0.0716], ["N", 0.5, 0.5, 0.0716], ["N", 0.6667, 0.8333, 0.0716], ["N", 0.5, 0.0, 0.0716], ["N", 0.6667, 0.3333, 0.0716], ["N", 0.8333, 0.6667, 0.0716], ["N", 0.8333, 0.1667, 0.0716], ["Ga", 0.0, 0.5, 0.1148], ["Ga", 0.1667, 0.8333, 0.1148], ["Ga", 0.0, 0.0, 0.1148], ["Ga", 0.1667, 0.3333, 0.1148], ["Ga", 0.3333, 0.6667, 0.1148], ["Ga", 0.3333, 0.1667, 0.1148], ["Ga", 0.5, 0.5, 0.1148], ["Ga", 0.6667, 0.8333, 0.1148], ["Ga", 0.5, 0.0, 0.1148], ["Ga", 0.6667, 0.3333, 0.1148], ["Ga", 0.8333, 0.6667, 0.1148], ["Ga", 0.8333, 0.1667, 0.1148], ["N", 0.1667, 0.6667, 0.129], ["N", 0.3333, 1.0, 0.129], ["N", 0.1667, 0.1667, 0.129], ["N", 0.3333, 0.5, 0.129], ["N", 0.5, 0.8333, 0.129], ["N", 0.5, 0.3333, 0.129], ["N", 0.6667, 0.6667, 0.129], ["N", 0.8333, 1.0, 0.129], ["N", 0.6667, 0.1667, 0.129], ["N", 0.8333, 0.5, 0.129], ["N", 0.0, 0.8333, 0.129], ["N", 1.0, 0.3333, 0.129], ["Ga", 0.1667, 0.6667, 0.1723], ["Ga", 0.3333, 1.0, 0.1723], ["Ga", 0.1667, 0.1667, 0.1723], ["Ga", 0.3333, 0.5, 0.1723], ["Ga", 0.5, 0.8333, 0.1723], ["Ga", 0.5, 0.3333, 0.1723], ["Ga", 0.6667, 0.6667, 0.1723], ["Ga", 0.8333, 1.0, 0.1723], ["Ga", 0.6667, 0.1667, 0.1723], ["Ga", 0.8333, 0.5, 0.1723], ["Ga", 0.0, 0.8333, 0.1723], ["Ga", 1.0, 0.3333, 0.1723], ["N", 0.0, 0.5, 0.1864], ["N", 0.1667, 0.8333, 0.1864], ["N", 0.0, 0.0, 0.1864], ["N", 0.1667, 0.3333, 0.1864], ["N", 0.3333, 0.6667, 0.1864], ["N", 0.3333, 0.1667, 0.1864], ["N", 0.5, 0.5, 0.1864], ["N", 0.6667, 0.8333, 0.1864], ["N", 0.5, 0.0, 0.1864], ["N", 0.6667, 0.3333, 0.1864], ["N", 0.8333, 0.6667, 0.1864], ["N", 0.8333, 0.1667, 0.1864], ["Ga", 0.0, 0.5, 0.2297], ["Ga", 0.1667, 0.8333, 0.2297], ["Ga", 0.0, 0.0, 0.2297], ["Ga", 0.1667, 0.3333, 0.2297], ["Ga", 0.3333, 0.6667, 0.2297], ["Ga", 0.3333, 0.1667, 0.2297], ["Ga", 0.5, 0.5, 0.2297], ["Ga", 0.6667, 0.8333, 0.2297], ["Ga", 0.5, 0.0, 0.2297], ["Ga", 0.6667, 0.3333, 0.2297], ["Ga", 0.8333, 0.6667, 0.2297], ["Ga", 0.8333, 0.1667, 0.2297], ["N", 0.1667, 0.6667, 0.2438], ["N", 0.3333, 1.0, 0.2438], ["N", 0.1667, 0.1667, 0.2438], ["N", 0.3333, 0.5, 0.2438], ["N", 0.5, 0.8333, 0.2438], ["N", 0.5, 0.3333, 0.2438], ["N", 0.6667, 0.6667, 0.2438], ["N", 0.8333, 1.0, 0.2438], ["N", 0.6667, 0.1667, 0.2438], ["N", 0.8333, 0.5, 0.2438], ["N", 0.0, 0.8333, 0.2438], ["N", 1.0, 0.3333, 0.2438], ["H", 0.3333, 1.0, 0.2664], ["H", 0.1667, 0.1667, 0.2664], ["H", 0.3333, 0.5, 0.2664], ["H", 0.5, 0.8333, 0.2664], ["H", 0.6667, 0.6667, 0.2664], ["H", 0.6667, 0.1667, 0.2664], ["H", 0.8333, 0.5, 0.2664], ["H", 0.0, 0.8333, 0.2664], ["H", 1.0, 0.3333, 0.2664], ["O", 0.8224, 0.1692, 0.6618], ["O", 0.1803, 0.9424, 0.9133], ["O", 0.0015, 0.2452, 0.8348], ["O", 0.046, 0.4972, 0.661], ["O", 0.3568, 0.2027, 0.9587], ["O", 0.3328, 0.3884, 0.913], ["Hf", 0.7063, 0.2136, 0.6899], ["Dy", 0.1872, 0.1522, 0.9267], ["O", 0.3311, 0.5643, 0.781], ["Dy", 0.8289, 0.0061, 0.6893], ["O", 0.7101, 0.2983, 0.7871], ["O", 0.3282, 0.6385, 0.9278], ["Dy", 0.9847, 0.0335, 0.8555], ["O", 0.8419, 0.61, 0.8321], ["O", 0.7866, 0.158, 0.9584], ["O", 0.4855, 0.3376, 0.7819], ["O", 0.1926, 0.1374, 0.8767], ["Dy", 0.9745, 0.8109, 0.81], ["O", 0.0095, 0.1297, 0.7186], ["Dy", 0.8563, 0.4759, 0.9328], ["Hf", 0.1609, 0.1577, 0.6897], ["O", 0.4831, 0.0286, 0.8852], ["O", 0.5471, 0.206, 0.7158], ["Dy", 0.2497, 0.9642, 0.8648], ["Hf", 0.827, 0.2272, 0.8099], ["Dy", 0.8325, 0.0203, 0.9306], ["O", 0.0935, 0.4764, 0.8893], ["Hf", 0.3074, 0.1647, 0.7982], ["O", 0.6651, 0.8362, 0.6605], ["O", 0.4658, 0.7838, 0.8303], ["Dy", 0.0035, 0.0996, 0.7665], ["O", 0.6535, 0.3385, 0.9574], ["O", 0.1891, 0.0084, 0.7081], ["O", 0.4362, 0.6188, 0.7132], ["O", 0.0997, 0.0531, 0.8107], ["O", 0.8082, 0.0563, 0.7871], ["O", 0.659, 0.0958, 0.8335], ["O", 0.33, 0.0323, 0.7725], ["O", 0.9759, 0.8869, 0.7624], ["Hf", 0.9859, 0.81, 0.9304], ["Hf", 0.18, 0.4158, 0.8063], ["Dy", 0.5517, 0.1175, 0.7579], ["O", 0.3382, 0.8729, 0.7181], ["O", 0.8282, 0.0723, 0.8794], ["O", 0.5301, 0.0548, 0.662], ["Hf", 0.1671, 0.435, 0.9303], ["O", 0.9371, 0.6448, 0.9011], ["Dy", 0.3022, 0.752, 0.7966], ["O", 0.6827, 0.0592, 0.7179], ["O", 0.8548, 0.6517, 0.9587], ["O", 0.0101, 0.9902, 0.9563], ["O", 0.3257, 0.1627, 0.6614], ["O", 0.6432, 0.5473, 0.9112], ["Dy", 0.9207, 0.5786, 0.6799], ["Dy", 0.2446, 0.5108, 0.6829], ["O", 0.0342, 0.4805, 0.9564], ["O", 0.1687, 0.8165, 0.8195], ["Dy", 0.508, 0.8374, 0.7238], ["Dy", 0.6144, 0.2404, 0.8612], ["O", 0.8602, 0.8566, 0.9055], ["Dy", 0.3005, 0.8284, 0.9264], ["O", 0.4796, 0.5, 0.66], ["O", 0.8541, 0.5751, 0.7758], ["O", 0.1132, 0.7848, 0.6594], ["O", 0.8628, 0.3876, 0.7151], ["O", 0.6446, 0.6304, 0.7826], ["O", 0.7065, 0.8368, 0.961], ["Dy", 0.0314, 0.6245, 0.8566], ["O", 0.7171, 0.8147, 0.7178], ["Hf", 0.6776, 0.472, 0.8028], ["O", 0.5084, 0.8913, 0.7696], ["Hf", 0.6185, 0.6629, 0.6842], ["O", 0.1372, 0.7887, 0.9589], ["O", 0.9942, 0.3631, 0.7796], ["O", 0.9641, 0.6686, 0.7232], ["Hf", 0.9344, 0.2855, 0.877], ["O", 0.351, 0.6974, 0.6598], ["O", 0.4496, 0.9715, 0.9599], ["Dy", 0.3277, 0.6196, 0.8653], ["O", 0.6274, 0.5283, 0.7157], ["O", 0.6929, 0.3618, 0.6629], ["O", 0.3903, 0.1604, 0.8367], ["O", 0.1681, 0.5706, 0.8275], ["O", 0.7775, 0.2913, 0.9007], ["Dy", 0.5585, 0.6961, 0.9281], ["O", 0.0155, 0.8482, 0.8586], ["Dy", 0.5973, 0.1255, 0.9295], ["Hf", 0.5096, 0.3849, 0.9359], ["O", 0.3019, 0.4302, 0.8404], ["O", 0.7892, 0.8505, 0.8342], ["O", 0.6089, 0.9253, 0.9173], ["O", 0.7864, 0.6613, 0.6621], ["O", 0.2192, 0.2804, 0.7783], ["Dy", 0.4176, 0.4641, 0.7526], ["O", 0.5954, 0.4258, 0.8442], ["O", 0.0339, 0.2347, 0.912], ["O", 0.1748, 0.3163, 0.6603], ["O", 0.4979, 0.5262, 0.9626], ["O", 0.4953, 0.2595, 0.9016], ["Dy", 0.7955, 0.6955, 0.7436], ["O", 0.5507, 0.6979, 0.8786], ["O", 0.1423, 0.6559, 0.7597], ["O", 0.1689, 0.3137, 0.962], ["O", 0.0018, 0.022, 0.6615], ["Dy", 0.6055, 0.9283, 0.8687], ["Dy", 0.6389, 0.8304, 0.8003], ["Dy", 0.3869, 0.3344, 0.8683], ["O", 0.3153, 0.326, 0.7128], ["Dy", 0.3089, 0.9518, 0.6774], ["O", 0.245, 0.7626, 0.8781], ["Hf", 0.9533, 0.4973, 0.7534], ["Dy", 0.4967, 0.3363, 0.6885], ["O", 0.8541, 0.367, 0.8454], ["Dy", 0.1586, 0.8605, 0.742], ["Dy", 0.7578, 0.6815, 0.8712]]}, "definitions": "The barrier for holes is the channel's valence edge less the insulator's, and that for electrons is the insulator's conduction edge less the channel's. By our own rule, the glass's valence edge passes over one filled level for every 20 anions, which in oxides usually puts it 0.2 to 0.7 eV under the highest, and with nitrogen can put it further. Its conduction edge passes over up to as many empty levels that are spread over fewer than ten atoms.", "run_times": ["r²SCAN and HSE06 on the channel's crystal in our DFT code (4 atoms): 11 s on 16 vCPUs (Intel Xeon).", "melt, quench and vibrations of the glass with PET-MAD, 6 runs (98 atoms): 1,525 to 2,389 s each on 4 vCPUs (AMD EPYC).", "r²SCAN relaxation of the glass in our DFT code, 6 runs (98 atoms): 122 to 829 s each on 16 vCPUs (AMD EPYC).", "levels of the glass in our DFT code, once with HSE06 and twice with dielectric-dependent PBE0, 6 runs (98 atoms): 315 to 816 s each on 16 vCPUs (AMD EPYC, Intel Xeon).", "melt and quench of the insulator on the channel with PET-MAD, 10 runs (283 atoms): 979 to 1,652 s each on 16 vCPUs (AMD EPYC, Intel Xeon).", "r²SCAN relaxation of the stack in our DFT code, 10 runs (373 atoms): 483 to 778 s each on 16 vCPUs (Intel Xeon)."]}